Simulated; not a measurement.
{"series": "Responses to fields and strains: GaN with 4 Zn on cation sites and 4 Hf on cation sites, in a cell of 48 formula units, as a film", "what_changes": "the strain", "about": "These values are gathered from the members' own records, and the series may have further members that aren't given here. A pair of members is compared in the methods that have both. The methods disagree on it if two put it in opposite orders, each by more than any stated margin, and it's otherwise too close to tell if one is within that margin. Signs are counted likewise. A percentage is null where the mean size is within the margin. Agreement between methods doesn't show that they're right.", "quantities": [{"quantity": "the wurtzite phase's static permittivity along c", "methods_and_checks": ["DFT, for one domain at 0 K, from structures that the learned potential PET-MAD proposed. Each functional has its own relaxations. Against measurements, the static permittivity of stress-free cells in r²SCAN+rVV10 had errors of +0 to +1% (2 values) in GaN."], "members": [{"member": "-2%", "r²SCAN+rVV10": 11.6, "r²SCAN": 11.7, "PBEsol": 12.29, "LDA": 11.81}, {"member": "0%", "r²SCAN+rVV10": 12.41, "r²SCAN": 12.5, "PBEsol": 13.17, "LDA": 12.65}, {"member": "2%", "r²SCAN+rVV10": 13.32, "r²SCAN": 13.45, "PBEsol": 14.31, "LDA": 13.7}], "agreement": {"margin": 0.05, "all methods": {"on_each_member's_sign": {"agree": 3, "disagree": 0}, "on_each_pair's_order": {"agree": 3, "disagree": 0}}, "r²SCAN against r²SCAN+rVV10": {"on_each_member's_sign": {"agree": 3, "disagree": 0}, "on_each_pair's_order": {"agree": 3, "disagree": 0}, "mean_difference": 0.107, "mean_absolute_difference_as_percent_of_the_mean_size": 0.9, "mean_absolute_difference_in_changes_between_members_as_percent_of_their_mean_size": 2.3}, "PBEsol against r²SCAN+rVV10": {"on_each_member's_sign": {"agree": 3, "disagree": 0}, "on_each_pair's_order": {"agree": 3, "disagree": 0}, "mean_difference": 0.813, "mean_absolute_difference_as_percent_of_the_mean_size": 6.5, "mean_absolute_difference_in_changes_between_members_as_percent_of_their_mean_size": 17.4}, "LDA against r²SCAN+rVV10": {"on_each_member's_sign": {"agree": 3, "disagree": 0}, "on_each_pair's_order": {"agree": 3, "disagree": 0}, "mean_difference": 0.277, "mean_absolute_difference_as_percent_of_the_mean_size": 2.2, "mean_absolute_difference_in_changes_between_members_as_percent_of_their_mean_size": 9.9}}}, {"quantity": "the wurtzite phase's e33, in C/m²", "methods_and_checks": ["DFT, for one domain at 0 K, from structures that the learned potential PET-MAD proposed. Each functional has its own relaxations. This quantity wasn't checked against measurements in GaN."], "members": [{"member": "-2%", "r²SCAN+rVV10": 0.8, "r²SCAN": 0.72, "PBEsol": 0.75, "LDA": 0.82}, {"member": "0%", "r²SCAN+rVV10": 1.19, "r²SCAN": 1.11, "PBEsol": 1.15, "LDA": 1.23}, {"member": "2%", "r²SCAN+rVV10": 1.52, "r²SCAN": 1.45, "PBEsol": 1.51, "LDA": 1.58}], "agreement": {"margin": 0.015, "all methods": {"on_each_member's_sign": {"agree": 3, "disagree": 0}, "on_each_pair's_order": {"agree": 3, "disagree": 0}}, "r²SCAN against r²SCAN+rVV10": {"on_each_member's_sign": {"agree": 3, "disagree": 0}, "on_each_pair's_order": {"agree": 3, "disagree": 0}, "mean_difference": -0.0767, "mean_absolute_difference_as_percent_of_the_mean_size": 6.6, "mean_absolute_difference_in_changes_between_members_as_percent_of_their_mean_size": 1.4}, "PBEsol against r²SCAN+rVV10": {"on_each_member's_sign": {"agree": 3, "disagree": 0}, "on_each_pair's_order": {"agree": 3, "disagree": 0}, "mean_difference": -0.0333, "mean_absolute_difference_as_percent_of_the_mean_size": 2.8, "mean_absolute_difference_in_changes_between_members_as_percent_of_their_mean_size": 5.6}, "LDA against r²SCAN+rVV10": {"on_each_member's_sign": {"agree": 3, "disagree": 0}, "on_each_pair's_order": {"agree": 3, "disagree": 0}, "mean_difference": 0.04, "mean_absolute_difference_as_percent_of_the_mean_size": 3.4, "mean_absolute_difference_in_changes_between_members_as_percent_of_their_mean_size": 5.6}}}, {"quantity": "the wurtzite phase's d33 with its plane clamped, in pm/V", "methods_and_checks": ["DFT, for one domain at 0 K, from structures that the learned potential PET-MAD proposed. Each functional has its own relaxations. This quantity wasn't checked against measurements in GaN."], "members": [{"member": "-2%", "r²SCAN+rVV10": 2.11, "r²SCAN": 1.93, "PBEsol": 2.07, "LDA": 2.12}, {"member": "0%", "r²SCAN+rVV10": 3.55, "r²SCAN": 3.34, "PBEsol": 3.63, "LDA": 3.61}, {"member": "2%", "r²SCAN+rVV10": 5.07, "r²SCAN": 4.87, "PBEsol": 5.36, "LDA": 5.23}], "agreement": {"margin": 0.05, "all methods": {"on_each_member's_sign": {"agree": 3, "disagree": 0}, "on_each_pair's_order": {"agree": 3, "disagree": 0}}, "r²SCAN against r²SCAN+rVV10": {"on_each_member's_sign": {"agree": 3, "disagree": 0}, "on_each_pair's_order": {"agree": 3, "disagree": 0}, "mean_difference": -0.197, "mean_absolute_difference_as_percent_of_the_mean_size": 5.5, "mean_absolute_difference_in_changes_between_members_as_percent_of_their_mean_size": 1.0}, "PBEsol against r²SCAN+rVV10": {"on_each_member's_sign": {"agree": 3, "disagree": 0}, "on_each_pair's_order": {"agree": 3, "disagree": 0}, "mean_difference": 0.11, "mean_absolute_difference_as_percent_of_the_mean_size": 3.8, "mean_absolute_difference_in_changes_between_members_as_percent_of_their_mean_size": 11.1}, "LDA against r²SCAN+rVV10": {"on_each_member's_sign": {"agree": 3, "disagree": 0}, "on_each_pair's_order": {"agree": 3, "disagree": 0}, "mean_difference": 0.0767, "mean_absolute_difference_as_percent_of_the_mean_size": 2.1, "mean_absolute_difference_in_changes_between_members_as_percent_of_their_mean_size": 5.1}}}, {"quantity": "the wurtzite phase's thickness coupling kt², in %", "methods_and_checks": ["DFT, for one domain at 0 K, from structures that the learned potential PET-MAD proposed. Each functional has its own relaxations. This quantity wasn't checked against measurements in GaN."], "members": [{"member": "-2%", "r²SCAN+rVV10": 1.6, "r²SCAN": 1.3, "PBEsol": 1.4, "LDA": 1.6}, {"member": "0%", "r²SCAN+rVV10": 3.7, "r²SCAN": 3.2, "PBEsol": 3.5, "LDA": 3.8}, {"member": "2%", "r²SCAN+rVV10": 6.1, "r²SCAN": 5.6, "PBEsol": 6.0, "LDA": 6.4}], "agreement": {"margin": 0.15, "all methods": {"on_each_member's_sign": {"agree": 3, "disagree": 0}, "on_each_pair's_order": {"agree": 3, "disagree": 0}}, "r²SCAN against r²SCAN+rVV10": {"on_each_member's_sign": {"agree": 3, "disagree": 0}, "on_each_pair's_order": {"agree": 3, "disagree": 0}, "mean_difference": -0.433, "mean_absolute_difference_as_percent_of_the_mean_size": 11.4, "mean_absolute_difference_in_changes_between_members_as_percent_of_their_mean_size": 4.4}, "PBEsol against r²SCAN+rVV10": {"on_each_member's_sign": {"agree": 3, "disagree": 0}, "on_each_pair's_order": {"agree": 3, "disagree": 0}, "mean_difference": -0.167, "mean_absolute_difference_as_percent_of_the_mean_size": 4.4, "mean_absolute_difference_in_changes_between_members_as_percent_of_their_mean_size": 2.2}, "LDA against r²SCAN+rVV10": {"on_each_member's_sign": {"agree": 3, "disagree": 0}, "on_each_pair's_order": {"agree": 3, "disagree": 0}, "mean_difference": 0.133, "mean_absolute_difference_as_percent_of_the_mean_size": 3.5, "mean_absolute_difference_in_changes_between_members_as_percent_of_their_mean_size": 6.7}}}, {"quantity": "the wurtzite phase's C33, in GPa", "methods_and_checks": ["DFT, for one domain at 0 K, from structures that the learned potential PET-MAD proposed. Each functional has its own relaxations. Against measurements, the stiffness of stress-free cells in r²SCAN+rVV10 had errors of −2 to +5% (5 values) in GaN."], "members": [{"member": "-2%", "r²SCAN+rVV10": 379.0, "r²SCAN": 375.0, "PBEsol": 360.0, "LDA": 385.0}, {"member": "0%", "r²SCAN+rVV10": 336.0, "r²SCAN": 333.0, "PBEsol": 318.0, "LDA": 340.0}, {"member": "2%", "r²SCAN+rVV10": 299.0, "r²SCAN": 297.0, "PBEsol": 282.0, "LDA": 302.0}], "agreement": {"margin": 1.5, "all methods": {"on_each_member's_sign": {"agree": 3, "disagree": 0}, "on_each_pair's_order": {"agree": 3, "disagree": 0}}, "r²SCAN against r²SCAN+rVV10": {"on_each_member's_sign": {"agree": 3, "disagree": 0}, "on_each_pair's_order": {"agree": 3, "disagree": 0}, "mean_difference": -3.0, "mean_absolute_difference_as_percent_of_the_mean_size": 0.9, "mean_absolute_difference_in_changes_between_members_as_percent_of_their_mean_size": 2.5}, "PBEsol against r²SCAN+rVV10": {"on_each_member's_sign": {"agree": 3, "disagree": 0}, "on_each_pair's_order": {"agree": 3, "disagree": 0}, "mean_difference": -18.0, "mean_absolute_difference_as_percent_of_the_mean_size": 5.3, "mean_absolute_difference_in_changes_between_members_as_percent_of_their_mean_size": 2.5}, "LDA against r²SCAN+rVV10": {"on_each_member's_sign": {"agree": 3, "disagree": 0}, "on_each_pair's_order": {"agree": 3, "disagree": 0}, "mean_difference": 4.33, "mean_absolute_difference_as_percent_of_the_mean_size": 1.3, "mean_absolute_difference_in_changes_between_members_as_percent_of_their_mean_size": 3.8}}}]}